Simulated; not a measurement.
{"formula": "Ca3SiO", "space_group": "Imma", "property": "core-level binding energy in X-ray photoemission", "of": {"line": "O 1s"}, "method": {"name": "HSE06 without the valence electrons' spin–orbit coupling, with a core electron taken out of one atom in a supercell of 40 atoms, and the valence electrons relaxed (ΔSCF)", "program": "dft", "known_error": "In our tests without moments, this calculation in HSE06 missed 25 measured lines of B to Ti by 0.45 eV on average, mostly on the low side."}, "notes": ["The hole leaves the supercell charged. The DFT code adds 0.15 eV for its periodic images, with the electrons' permittivity of 14.2 to 14.3 that it gives in r²SCAN.", "Counted from the valence band's top, an energy tells as much of that top as of the atom's charge, and a spectrum that is counted from the Fermi level would lie higher.", "The energies are the calculation's own, with no measured line to set their scale. In the supercell, the DFT code's search for a lower state of the electrons was off. Satellites, vibrations and surfaces are left out.", "The remaining notes are on the crystal's structure and ground state.", "A measured crystal that otherwise matches it is reported with a distortion to a lower symmetry, which the calculated one lacks."], "caution": "The crystal's structure or ground state is in some doubt; see the notes after the results.", "values": {"binding_energy_from_the_valence_band_top_eV": 529.66, "counted_from": "the valence band's top"}, "structure": {"cell": {"a": 6.636, "b": 9.387, "c": 6.659}, "sites": [["Ca", "4e", 0, 0.25, 0.0361], ["Ca", "8g", 0.25, 0.5184, 0.25], ["Si", "4e", 0, 0.25, 0.501], ["O", "4a", 0, 0, 0]], "relaxed_in": "r²SCAN", "starting_structure": "a calculated one from the Materials Project"}, "ground_state": {"method": "r²SCAN", "program": "dft", "energy_above_hull_meV_per_atom": 0, "magnetic_order": "none"}, "notes_on_the_results": {"notes": ["The same calculation in plain r²SCAN gives 530.55 eV. Part of that difference is the core's own, and alike in all of the element's crystals.", "The remaining notes are on the crystal's structure and ground state.", "In r²SCAN, a gap as narrow as this crystal's is often half the real one, or less."]}, "run_times": {"this_property": ["HSE06 single point (10 atoms, 4×4×4 k-mesh): 22 s on 16 vCPUs (AMD EPYC).", "r²SCAN DFPT permittivity and Born charges with their ground state (10 atoms, 180 k-points, 1,215-point k-mesh for the density and further k-points of its own for the field's response): 2.0 min on 16 vCPUs (AMD EPYC).", "pydefect, image-charge correction: 1 s on 4 vCPUs (AMD EPYC).", "HSE06 ΔSCF core-level binding energy from a ground state and a spin-polarised core-hole run (40 atoms, 16 k-points): 18 min on 32 vCPUs (AMD EPYC).", "r²SCAN single point (10 atoms, 4×4×4 k-mesh): 4 s on 4 vCPUs (AMD EPYC).", "r²SCAN ΔSCF core-level binding energy from a ground state and a spin-polarised core-hole run (40 atoms, 16 k-points): 50 s on 16 vCPUs (AMD EPYC).", "Together these used 11 vCPU-hours."]}}